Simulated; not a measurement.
{"material": "HfO2 with Ho on 6.25% of the cation sites and compensating vacancies on 1.56% of the O sites, stress-free", "series": ["HfO2 with 2 X on cation sites and 1 anion vacancy, in a cell of 32 formula units, stress-free: the element X changes", "Fluorite oxides with 2 Ho on cation sites and 1 anion vacancy, in a cell of 32 formula units, stress-free: the host changes", "HfO2 with 2n Ho on cation sites and n anion vacancies, in a cell of 32 formula units, stress-free: the number n changes"], "method": "Plane-wave PAW DFT in our DFT code, with static nuclei, in a neutral periodic cell of 32 formula units, Hf30Ho2O63. Structures were searched with the learned potential PET-MAD, which also proposed the steps, and relaxed on r²SCAN+rVV10's forces at the k-point (¼, ¼, ¼). Values in r²SCAN, PBEsol and LDA are each relaxed again in that functional, on its own lattice, and HSE06's are single points on the r²SCAN+rVV10 structures. Energies, gaps and charges are taken on four k-points that include Γ, after a search for lower electronic states, which also tries spin in the main method, and in the others if the gap is narrow. A gap is between the last filled and the first empty level there, a defect's included. The smooth cutoff is centred at 570 eV, or 510 eV in HSE06. The cell's edges are free and its angles held. The polar phase's long axis is a, its polar and spacer layers alternate along b, and its polar axis is c. Space groups are those of the pure oxides. The starting state was tested for a plateau by relaxing its atoms further, towards 0.001 eV/Å, and then its cell if they moved, and any fall of over 0.5 meV per formula unit was kept. The reversed states and any minimum on a route weren't tested so. The cations are in one fixed quasi-random arrangement. The 4f shell of Ho is held in the core. Coordinations are Hoppe's effective ones, with their weighted bond lengths. The dopants' and vacancies' sites aren't searched again in the reversed state, so it can differ in energy. Uniform reversal is a climbing elastic band on which the rows of anions along c are held in step, as is the ions' net shift along a and b. The atoms are otherwise free. A barrier is its top over the starting state. That top wasn't tested for a second unstable direction, so a lower way may lie beside it. The polarisation is half the charge that a reversal moves along c, by Berry phases. Those phases, and the images' and the reversed state's energies, are at (¼, ¼, ¼). The steepest slope is the field along c at which the band's own path would run downhill throughout. Nothing is relaxed in a field, so it only estimates the intrinsic coercive field. Real films switch by nuclei and moving walls, at lower fields. The free path holds no atoms, and its barrier depends on the cell's size. It was searched with PET-MAD, on which its way between the saddles rests. The other methods have only the saddle that is highest in the main one.", "known_errors": ["The checks against measurements give mean differences, for r²SCAN+rVV10 unless another method is named. Our marks were set beforehand. A value's is in brackets, and changes between compositions or stresses have to be within 50% of their size, with 80% going the right way.", "The polarisation by the tetragonal route, against spontaneous ones inferred from Y-doped HfO2 films: 12% off on 3 values (mark 20%). This met our marks.", "That polarisation, against √3 times the remanent one of (111) HfO2 films with Ce, Y or Zr: 2.1 times as large on 5 values (mark 20%); the changes are 46% off; 2 of 2 go the right way. This missed our marks. A remanent value counts only the part of a film that is polar and switches.", "The steepest slope of a uniform reversal's energy against its polarisation, on the route where it's least, against the coercive fields along c of (111) HfO2 films with Ce, Y or Zr: 7.7 times as large on 5 values (mark 50%). This missed our marks. Films switch by nuclei and moving walls.", "Barriers have no measured values. Other dopants weren't checked, nor the effects of vacancies or strain.", "VASP's r²SCAN+rVV10 differs by 4% on 22 barriers (of 74 meV per formula unit on average).", "In undoped crystals, on 24 barriers (of 106 meV per formula unit on average), the differences from the RPA are 5% for r²SCAN+rVV10, 7% for r²SCAN, 5% for PBEsol, 9% for LDA and 12% for HSE06.", "The free path is searched twice, the second time harder, and the lower sound one is kept. ", "Our DFT code warns that the Berry phases' mesh is coarse, but 2×2×4 k-points changed 15 polarisations by 0.3% at most.", "Another quasi-random arrangement of the dopants changed 48 uniform barriers by 11% on average, and 37 meV per formula unit at most."], "starting_state": {"r²SCAN+rVV10": {"a_b_c_A": [5.245, 5.033, 5.072], "volume_per_cation_site_A3": 33.48, "by_element": {"Ho": {"coordination": 6.4, "bond_A": 2.255, "bader_charge_e": 2.19}, "Hf": {"coordination": 6.7, "bond_A": 2.129, "bader_charge_e": 2.73}, "O": {"coordination": 3.4, "bond_A": 2.133, "bader_charge_e": -1.37}}, "mean_anion_shifts_from_fluorite_A": {"tetragonal_along_a": 0.343, "polar_along_c": 0.273, "antipolar_along_c": 0.273}}, "gap_eV": {"r²SCAN+rVV10": 3.8, "HSE06": 4.92}}, "uniform_reversal": {"by the tetragonal structure": {"motion": "The threefold oxygens go back through their fluorite sites, and the same layers end polar.", "barrier_meV_per_formula_unit": {"r²SCAN+rVV10": 67.1, "r²SCAN": 66.3, "PBEsol": 62.5, "LDA": 60.6, "HSE06": 61.7}, "polarisation_uC_per_cm2": {"r²SCAN+rVV10": 49.2, "r²SCAN": 47.6, "PBEsol": 49.7, "LDA": 51.9}, "steepest_slope_as_a_field_there_and_back_MV_per_cm": {"r²SCAN+rVV10": [16.6, 12.9], "r²SCAN": [16.0, 12.6], "PBEsol": [15.7, 12.2], "LDA": [16.9, 12.3]}, "reversed_state's_energy_meV_per_formula_unit": {"r²SCAN+rVV10": 17.6, "r²SCAN": 17.2, "PBEsol": 15.6, "LDA": 15.7}, "r²SCAN+rVV10": {"tetragonal_minimum": "a distorted one, in which only 38% of the Hf and Zr that could have eight bonds keep them", "anions'_mean_travel_against_the_cations_A": 0.537, "effective_charge_of_an_anion_over_that_travel_e": -1.95, "images": {"charge_switched_uC_per_cm2": [0.0, 6.5, 13.3, 20.7, 28.7, 37.6, 43.6, 53.6, 68.6, 76.2, 84.1, 91.6, 98.4], "energy_meV_per_formula_unit": [0.0, 9.9, 32.4, 53.0, 60.1, 54.1, 48.7, 55.7, 67.0, 62.3, 47.1, 27.3, 17.6], "largest_force_left_eV_per_A": 0.03}}, "top": {"r²SCAN+rVV10": {"a_b_c_A": [5.205, 5.073, 5.077], "volume_per_cation_site_A3": 33.52, "by_element": {"Ho": {"coordination": 6.8, "bond_A": 2.27, "bader_charge_e": 2.2}, "Hf": {"coordination": 6.3, "bond_A": 2.124, "bader_charge_e": 2.73}, "O": {"coordination": 3.2, "bond_A": 2.132, "bader_charge_e": -1.37}}, "mean_anion_shifts_from_fluorite_A": {"tetragonal_along_a": 0.281, "polar_along_c": -0.095, "antipolar_along_c": -0.079}}, "gap_eV": {"r²SCAN+rVV10": 4.37, "HSE06": 5.5}}}, "with the layers changing roles": {"motion": "The spacer layers turn polar as the polar ones turn into spacers. Halfway is the Pbcn structure, or the tetragonal one where the antipolar shift vanishes.", "barrier_meV_per_formula_unit": {"r²SCAN+rVV10": 96.9, "r²SCAN": 69.6, "PBEsol": 93.1, "HSE06": 56.9}, "HSE06_along_the_band": {"about": "The r²SCAN+rVV10 top is image 8, where the start is 0. HSE06 was run on each inner image whose r²SCAN+rVV10 energy over the start is positive and exceeds 80% of HSE06's at that top, and its highest counts as its top. Its own path wasn't relaxed.", "energy_by_image_meV_per_formula_unit": {"2": 32.7, "3": 48.4, "4": 42.8, "5": 35.1, "6": 32.5, "7": 41.1, "8": 52.8, "9": 56.9, "10": 42.7}}, "another_way": "In r²SCAN+rVV10 this band keeps an antipolar shift halfway, as the Pbcn structure does. A second band to the same state, begun by the tetragonal structure, has a barrier of 66.0 meV per formula unit. So this route's other values aren't for the lowest way to that state.", "polarisation_uC_per_cm2": {"r²SCAN+rVV10": 49.6, "r²SCAN": 47.3, "PBEsol": 49.3, "LDA": 51.6}, "steepest_slope_as_a_field_there_and_back_MV_per_cm": {"r²SCAN+rVV10": [17.5, 15.0], "r²SCAN": [13.9, 11.7], "PBEsol": [16.7, 14.2]}, "reversed_state's_energy_meV_per_formula_unit": {"r²SCAN+rVV10": 16.0, "r²SCAN": 15.6, "PBEsol": 16.3, "LDA": 17.5}, "no_field": "In LDA the band takes another way, or is too irregular for one.", "antipolar_shift_near_halfway_A": {"r²SCAN+rVV10": 0.36, "r²SCAN": 0.38, "PBEsol": 0.36, "LDA": 0.01}, "r²SCAN+rVV10": {"anions'_mean_travel_against_the_cations_A": 0.542, "effective_charge_of_an_anion_over_that_travel_e": -1.94, "images": {"charge_switched_uC_per_cm2": [0.0, 9.8, 20.2, 30.4, 40.7, 45.1, 48.7, 52.0, 58.1, 67.2, 77.7, 89.0, 99.2], "energy_meV_per_formula_unit": [0.0, 15.8, 52.7, 81.8, 91.5, 90.7, 90.6, 93.7, 97.0, 88.9, 62.4, 29.0, 16.0], "largest_force_left_eV_per_A": 0.03}}, "top": {"r²SCAN+rVV10": {"a_b_c_A": [5.516, 5.017, 5.142], "volume_per_cation_site_A3": 35.58, "by_element": {"Ho": {"coordination": 5.8, "bond_A": 2.246, "bader_charge_e": 2.21}, "Hf": {"coordination": 5.7, "bond_A": 2.082, "bader_charge_e": 2.73}, "O": {"coordination": 2.9, "bond_A": 2.09, "bader_charge_e": -1.37}}, "mean_anion_shifts_from_fluorite_A": {"tetragonal_along_a": 0.472, "polar_along_c": -0.05, "antipolar_along_c": 0.313}}, "gap_eV": {"r²SCAN+rVV10": 3.98, "HSE06": 5.12}}}, "across the cation planes": {"motion": "The threefold oxygens go on through a plane of cations, by the Pbcm structure. That moves charge the opposite way to the other two routes.", "barrier_meV_per_formula_unit": {"r²SCAN+rVV10": 163.8, "r²SCAN": 175.6, "PBEsol": 164.4, "LDA": 161.9, "HSE06": 192.2}, "polarisation_uC_per_cm2": {"r²SCAN+rVV10": 67.3, "r²SCAN": 68.4, "PBEsol": 67.0, "LDA": 66.8}, "steepest_slope_as_a_field_there_and_back_MV_per_cm": {"r²SCAN+rVV10": [18.7, 17.8], "r²SCAN": [19.4, 19.1], "PBEsol": [19.0, 18.4], "LDA": [19.6, 18.7]}, "reversed_state's_energy_meV_per_formula_unit": {"r²SCAN+rVV10": 3.1, "r²SCAN": 3.2, "PBEsol": 2.9, "LDA": 2.8}, "r²SCAN+rVV10": {"anions'_mean_travel_against_the_cations_A": 0.703, "effective_charge_of_an_anion_over_that_travel_e": -2.03, "images": {"charge_switched_uC_per_cm2": [0.0, 7.5, 17.8, 31.4, 48.3, 67.1, 86.2, 103.1, 117.0, 127.3, 134.7], "energy_meV_per_formula_unit": [0.0, 10.1, 46.9, 96.1, 143.4, 163.7, 143.5, 94.4, 42.7, 11.6, 3.1], "largest_force_left_eV_per_A": 0.05}}, "top": {"r²SCAN+rVV10": {"a_b_c_A": [5.277, 4.985, 4.981], "volume_per_cation_site_A3": 32.75, "by_element": {"Ho": {"coordination": 6.3, "bond_A": 2.273, "bader_charge_e": 2.19}, "Hf": {"coordination": 6.1, "bond_A": 2.112, "bader_charge_e": 2.71}, "O": {"coordination": 3.1, "bond_A": 2.107, "bader_charge_e": -1.36}}, "mean_anion_shifts_from_fluorite_A": {"tetragonal_along_a": 0.356, "polar_along_c": 0.613, "antipolar_along_c": 0.613}}, "gap_eV": {"r²SCAN+rVV10": 3.74, "HSE06": 4.78}}}}, "easiest_uniform_route": {"r²SCAN+rVV10": "with the layers changing roles or by the tetragonal structure (within 2 meV)", "note": "r²SCAN+rVV10 counts the second band with the layers changing roles. The other methods have only the first bands."}, "lowest_free_path_found": {"search": "PET-MAD relaxed 14 paths, towards 3 reversed states. The one that was kept, by its r²SCAN+rVV10 top, began as the route across the cation planes, taken by single rows of oxygen. It has 11 high summits in PET-MAD, of which r²SCAN+rVV10 refined 2. No path began from the second, lower band with the layers changing roles, which might have led to a lower one.", "barrier_meV_per_formula_unit": {"r²SCAN+rVV10": 50.9, "r²SCAN": 55.5, "PBEsol": 50.3, "LDA": 49.3, "HSE06": 60.7}, "PET-MAD": {"deepest_well_on_the_way_under_both_polar_states_meV_per_formula_unit": 8}, "r²SCAN+rVV10": {"barrier_eV_per_cell": 1.63, "barrier_over_the_lowest_uniform_one": 0.77, "rows_of_oxygen_at_the_top": {"under a fifth of the way": 6, "on their way": 2, "over four fifths of the way": 0}}, "top": {"r²SCAN+rVV10": {"a_b_c_A": [5.235, 5.012, 5.062], "volume_per_cation_site_A3": 33.2, "by_element": {"Ho": {"coordination": 6.2, "bond_A": 2.263, "bader_charge_e": 2.19}, "Hf": {"coordination": 6.6, "bond_A": 2.128, "bader_charge_e": 2.72}, "O": {"coordination": 3.3, "bond_A": 2.129, "bader_charge_e": -1.37}}, "mean_anion_shifts_from_fluorite_A": {"tetragonal_along_a": 0.352, "polar_along_c": 0.416, "antipolar_along_c": 0.42}}, "gap_eV": {"r²SCAN+rVV10": 3.76, "HSE06": 4.88}}}, "changes": {"from": "HfO2, stress-free", "the barrier to uniform reversal by the tetragonal structure, in meV per formula unit": {"r²SCAN+rVV10": -18.5, "r²SCAN": -18.3, "PBEsol": -17.3, "LDA": -18.3, "HSE06": -18.5, "methods_agree_on_the_sign": "yes"}, "the barrier to uniform reversal with the layers changing roles, in meV per formula unit": {"r²SCAN+rVV10": 4.1, "r²SCAN": 4.1, "PBEsol": 2.8, "HSE06": 4.9, "methods_agree_on_the_sign": "yes among these, but there is no value in LDA"}, "the barrier to uniform reversal across the cation planes, in meV per formula unit": {"r²SCAN+rVV10": -3.9, "r²SCAN": -6.4, "PBEsol": -6.1, "LDA": -4.3, "HSE06": -7.9, "methods_agree_on_the_sign": "yes"}, "the barrier on the lowest free path found, in meV per formula unit": {"r²SCAN+rVV10": -10.0, "r²SCAN": -9.9, "PBEsol": -9.7, "LDA": -10.4, "methods_agree_on_the_sign": "yes"}, "the polarisation that reverses by the tetragonal structure, in μC/cm²": {"r²SCAN+rVV10": -4.7, "r²SCAN": -4.6, "PBEsol": -4.7, "LDA": -5.0, "methods_agree_on_the_sign": "yes"}, "the polarisation that reverses across the cation planes, in μC/cm²": {"r²SCAN+rVV10": -0.9, "r²SCAN": -0.9, "PBEsol": -0.7, "LDA": -0.6, "methods_agree_on_the_sign": "yes"}}, "r²SCAN+rVV10_structure_at_the_top_by_the_tetragonal_structure": {"cell_A": [[10.41, 0.0, 0.0], [0.0, 10.147, 0.0], [0.0, 0.0, 10.155]], "fractional_positions": {"Ho": "0.9905 0.0077 0.0249; 0.2498 0.5084 0.2740", "Hf": "0.9944 0.0031 0.5270; 0.0154 0.2512 0.2701; 0.0010 0.2577 0.7751; 0.9928 0.5129 0.0285; 0.9931 0.5009 0.5253; 0.0089 0.7527 0.2727; 0.0016 0.7487 0.7784; 0.2477 0.9993 0.2701; 0.2565 0.9982 0.7670; 0.2380 0.2374 0.0036; 0.2427 0.2441 0.5238; 0.2606 0.5074 0.7782; 0.2448 0.7552 0.0191; 0.2383 0.7387 0.5248; 0.4953 0.0036 0.0196; 0.4886 0.9957 0.5158; 0.5087 0.2391 0.2827; 0.4988 0.2494 0.7730; 0.5160 0.5113 0.0158; 0.4958 0.4998 0.5223; 0.5100 0.7389 0.2764; 0.5044 0.7521 0.7677; 0.7606 0.0063 0.2842; 0.7569 0.0089 0.7749; 0.7369 0.2473 0.0351; 0.7467 0.2468 0.5324; 0.7594 0.5015 0.2799; 0.7585 0.5079 0.7779; 0.7409 0.7602 0.0249; 0.7469 0.7492 0.5251", "O": "0.1453 0.1275 0.1436; 0.0990 0.1080 0.3858; 0.1505 0.1015 0.6318; 0.1108 0.1255 0.8853; 0.1120 0.3726 0.1248; 0.1579 0.3511 0.3812; 0.0835 0.3465 0.6177; 0.1596 0.3628 0.8660; 0.1408 0.6294 0.1316; 0.1013 0.6177 0.3940; 0.1491 0.5986 0.6375; 0.1066 0.6162 0.8871; 0.1016 0.8697 0.1435; 0.1646 0.8592 0.3834; 0.0851 0.8500 0.6274; 0.1538 0.8645 0.8778; 0.3923 0.1666 0.1339; 0.3528 0.1304 0.3921; 0.3993 0.1273 0.6432; 0.3540 0.1261 0.8863; 0.4115 0.3855 0.3761; 0.3425 0.3780 0.6381; 0.4001 0.3797 0.9106; 0.4008 0.6194 0.1451; 0.3642 0.6421 0.4043; 0.3984 0.6250 0.6520; 0.3597 0.6342 0.8983; 0.3363 0.9067 0.1118; 0.4137 0.8953 0.3591; 0.3404 0.8799 0.6215; 0.4057 0.8877 0.8716; 0.6385 0.1117 0.1544; 0.6084 0.1139 0.4060; 0.6456 0.1315 0.6595; 0.5980 0.1407 0.9074; 0.5813 0.3678 0.1442; 0.6605 0.3609 0.3923; 0.5921 0.3766 0.6483; 0.6575 0.3882 0.9031; 0.6531 0.6187 0.1467; 0.6084 0.6110 0.3975; 0.6489 0.6263 0.6494; 0.6092 0.6374 0.8952; 0.5796 0.8556 0.1275; 0.6580 0.8588 0.3818; 0.5913 0.8723 0.6343; 0.6489 0.8890 0.8944; 0.8824 0.1427 0.1608; 0.8547 0.1288 0.4120; 0.8994 0.1295 0.6550; 0.8466 0.1438 0.8993; 0.8438 0.3921 0.1292; 0.9106 0.3858 0.3790; 0.8420 0.3865 0.6375; 0.9130 0.3976 0.8798; 0.8972 0.6329 0.1576; 0.8537 0.6275 0.4068; 0.8980 0.6305 0.6533; 0.8548 0.6347 0.9072; 0.8362 0.8867 0.1390; 0.9099 0.8858 0.3813; 0.8365 0.8936 0.6259; 0.8947 0.8821 0.8742"}}, "notes_on_the_results": {"doubts": ["In LDA the band with the layers changing roles settled on another way than in r²SCAN+rVV10, so its top (58.8 meV per formula unit) isn't counted as this route's barrier."]}, "run_times": ["tighter r²SCAN+rVV10 relaxations of the phases in our DFT code, 15 runs (95 atoms): 64 to 135 s each on 8 vCPUs (AMD EPYC 9755).", "one route's r²SCAN+rVV10 relaxations and elastic bands in our DFT code, with starts and steps from PET-MAD, 5 runs (95 atoms): 902 to 1,298 s each on 8 vCPUs (AMD EPYC 9755).", "a search for paths with PET-MAD, and its r²SCAN+rVV10 saddles in our DFT code, 2 runs (95 atoms): 1,051 to 2,026 s each on 16 vCPUs (Intel Xeon 6975P-C).", "r²SCAN+rVV10 single points in our DFT code, with a search for lower electronic states and Bader charges (95 atoms): 2,398 s on 8 vCPUs (AMD EPYC 9755).", "the phases, bands and saddle relaxed again in r²SCAN, in our DFT code, with steps from PET-MAD (95 atoms): 3,268 s on 8 vCPUs (AMD EPYC 9755).", "tighter r²SCAN relaxations of the phases in our DFT code (95 atoms): 569 s on 8 vCPUs (AMD EPYC 9755).", "r²SCAN single points in our DFT code, with a search for lower electronic states (95 atoms): 1,375 s on 8 vCPUs (AMD EPYC 9755).", "the phases, bands and saddle relaxed again in PBEsol, in our DFT code, with steps from PET-MAD (95 atoms): 2,681 s on 8 vCPUs (AMD EPYC 9755).", "tighter PBEsol relaxations of the phases in our DFT code (95 atoms): 320 s on 8 vCPUs (AMD EPYC 9755).", "PBEsol single points in our DFT code, with a search for lower electronic states (95 atoms): 703 s on 8 vCPUs (AMD EPYC 9755).", "the phases, bands and saddle relaxed again in LDA, in our DFT code, with steps from PET-MAD (95 atoms): 3,144 s on 8 vCPUs (AMD EPYC 9755).", "tighter LDA relaxations of the phases in our DFT code (95 atoms): 208 s on 8 vCPUs (AMD EPYC 9755).", "LDA single points in our DFT code, with a search for lower electronic states (95 atoms): 708 s on 8 vCPUs (AMD EPYC 9755).", "HSE06 single points in our DFT code, with a search for lower electronic states, 2 runs (95 atoms): 83 to 84 s each on one H100.", "r²SCAN+rVV10 single points in our DFT code, with a search for lower electronic states and Berry phases (95 atoms): 3,034 s on 8 vCPUs (AMD EPYC 9755).", "r²SCAN single points in our DFT code, with a search for lower electronic states and Berry phases (95 atoms): 2,986 s on 8 vCPUs (AMD EPYC 9755).", "PBEsol single points in our DFT code, with a search for lower electronic states and Berry phases (95 atoms): 1,947 s on 8 vCPUs (AMD EPYC 9755).", "LDA single points in our DFT code, with a search for lower electronic states and Berry phases (95 atoms): 1,895 s on 8 vCPUs (AMD EPYC 9755).", "r²SCAN+rVV10 single points in our DFT code, with a search for lower electronic states, 3 runs (95 atoms): 230 to 386 s each on 8 vCPUs (AMD EPYC 9755)."]}